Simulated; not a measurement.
{"formula": "FeCr2TiO6", "space_group": "P1", "property": "a calculation that gave no result", "of": {"calculation": "piezoelectricity"}, "method": {"name": "piezoelectricity, for the crystal as relaxed in r²SCAN+U (U = 2.5 eV on Fe, 1 eV on Cr and 1.4 eV on Ti)", "program": "dft"}, "notes": ["Perturbation theory here doesn't take r²SCAN+U with spin. So this calculation moves atoms for the vibrations and the Born charges, and takes the electronic permittivity from HSE06, or failing that from PBEsol. It also repeats the whole in PBEsol, for comparison.", "The remaining notes are on the crystal's structure and ground state.", "In our tests on oxides, the gap in r²SCAN with a U missed measured ones by 0.5 eV on average, and was about as often too wide as too narrow.", "r²SCAN+U can choose the wrong magnetic order, or give one to a crystal that really has none.", "With a U, an order of the d orbitals can distort a crystal far more than it really does."], "caution": "The crystal's structure or ground state is in some doubt; see the notes after the results.", "structure": {"cell": {"a": 5.038, "b": 5.055, "c": 5.404, "alpha": 62.57, "beta": 62.73, "gamma": 60.21}, "sites": [["Fe", "1a", 0, 0, 0], ["Cr", "1a", 0.2956, 0.2964, 0.1195], ["Cr", "1a", 0.7942, 0.7945, 0.6225], ["Ti", "1a", 0.4947, 0.4991, 0.5145], ["O", "1a", 0.0928, 0.4162, 0.8236], ["O", "1a", 0.2013, 0.8897, 0.3395], ["O", "1a", 0.417, 0.6742, 0.8289], ["O", "1a", 0.5688, 0.2026, 0.3475], ["O", "1a", 0.678, 0.0886, 0.829], ["O", "1a", 0.8884, 0.5675, 0.3465]], "relaxed_in": "r²SCAN+U (U = 2.5 eV on Fe, 1 eV on Cr and 1.4 eV on Ti)", "starting_structure": "a calculated one from the Alexandria database"}, "ground_state": {"method": "r²SCAN+U", "program": "dft", "energy_above_hull_meV_per_atom": 48, "magnetic_order": "ferrimagnetic"}, "notes_on_the_results": {"notes": ["Under a small strain the magnetic atoms' orbitals changed their filling, so the response couldn't be followed.", "The remaining notes are on the crystal's structure and ground state.", "The crystal's structure is within 0.1 Å of space group R3.", "The crystal's relaxation began in space group R3 with 10 atoms in the primitive cell, and didn't keep that symmetry."]}, "run_times": {"this_calculation": ["r²SCAN+U finite-difference Γ-point phonons with their ground state (10 atoms, 168 k-points, spin-polarised): 48 min on 16 vCPUs (Intel Xeon).", "r²SCAN+U single point with Berry-phase polarisation, 69 runs (10 atoms, spin-polarised): from 11 s (6×6×6 k-mesh) to 1.8 min (294 k-points) on 16 vCPUs, summing to 42 min.", "HSE06 single point (10 atoms, 48 k-points, spin-polarised): 13 min on 16 vCPUs (Intel Xeon).", "HSE06 DFPT permittivity and Born charges with their ground state (10 atoms, 48 k-points, 192-point k-mesh for the field's response in a reduced basis, 384-point k-mesh for the sum of the electric susceptibility, 3×3×3 k-mesh for the exact exchange in that response, spin-polarised): 2.2 h on 16 vCPUs (Intel Xeon).", "Together these used 62 vCPU-hours."]}}